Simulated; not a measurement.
{"formula": "CuNb13O33", "space_group": "C2/m", "property": "a calculation that gave no result", "of": {"calculation": "the electrons' response", "settings": {"functional": "hse06"}}, "method": {"name": "the electrons' response in HSE06, for the crystal as relaxed in r²SCAN", "program": "dft"}, "notes": ["The remaining notes are on the crystal's structure and ground state.", "r²SCAN binds monovalent Cu in oxides too weakly against divalent Cu and the metal, by about 0.1 eV for each Cu atom in our test against measurement. So it makes Cu₂O unstable against CuO and Cu, though the real one is stable.", "r²SCAN puts Cu's and Ag's filled d levels too high, so such a compound's gap is typically 0.8 to 1.5 eV too narrow, and can close."], "structure": {"cell": {"a": 22.619, "b": 3.811, "c": 15.502, "beta": 91.55}, "sites": [["Cu", "2a", 0, 0, 0], ["Nb", "2c", 0, 0, 0.5], ["Nb", "4i", 0.0694, 0, 0.7285], ["Nb", "4i", 0.088, 0, 0.1805], ["Nb", "4i", 0.1389, 0, 0.9665], ["Nb", "4i", 0.156, 0, 0.4082], ["Nb", "4i", 0.2242, 0, 0.6384], ["Nb", "4i", 0.2927, 0, 0.8726], ["O", "2d", 0, 0.5, 0.5], ["O", "4i", 0.0125, 0, 0.2116], ["O", "4i", 0.0345, 0, 0.6198], ["O", "4i", 0.0731, 0, 0.0486], ["O", "4i", 0.0825, 0, 0.4531], ["O", "4i", 0.102, 0, 0.8649], ["O", "4i", 0.129, 0, 0.2896], ["O", "4i", 0.1526, 0, 0.6931], ["O", "4i", 0.1821, 0, 0.113], ["O", "4i", 0.1959, 0, 0.5267], ["O", "4i", 0.2235, 0, 0.9307], ["O", "4i", 0.2512, 0, 0.3624], ["O", "4i", 0.2664, 0, 0.7637], ["O", "4i", 0.3201, 0, 0.5989], ["O", "4i", 0.3456, 0, 0.0028], ["O", "4i", 0.3884, 0, 0.8336], ["O", "4i", 0.4294, 0, 0.2536]], "relaxed_in": "r²SCAN", "starting_structure": "a measured one from the Crystallography Open Database"}, "ground_state": {"method": "r²SCAN", "program": "dft", "energy_above_hull_meV_per_atom": 3, "magnetic_order": "none"}, "notes_on_the_results": {"notes": ["It was stopped before it finished."]}, "run_times": {"this_calculation": ["HSE06 single point (47 atoms, 20 k-points): 81 s on 16 vCPUs (AMD EPYC).", "HSE06 DFPT permittivity and Born charges with their ground state, unfinished (47 atoms, 20 k-points): 10 h on 32 vCPUs (AMD EPYC).", "Together these used 320 vCPU-hours."]}}